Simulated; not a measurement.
{"formula": "Ba2Ag2Au", "space_group": "Amm2", "property": "plasma frequency and Fermi velocity", "method": {"name": "r²SCAN", "program": "The DFT code and BoltzTraP2 26.3.1", "known_error": "In our tests on 28 metals, its plasma frequencies missed the measured ones by 13% in the median and were mostly too high, most of all in the magnets Fe and FeSn, at 1.7 and 2.6 times the measured."}, "notes": ["BoltzTraP2 interpolated the bands from 240 irreducible k-points. The sums over the Fermi surface are at 300 K, without spin–orbit coupling. The plasma frequency is Drude's, unscreened. All electrons are taken to have one mean free path λ, which isn't calculated. Correlations that make electrons heavier are left out."], "values": {"plasma_frequency_eV": 3.12, "rms_fermi_velocity_1e5_m_per_s": 4.75, "resistivity_times_mean_free_path_1e-16_ohm_m2": 26.6, "lowest_plasma_frequency_eV": 2.94, "highest_plasma_frequency_eV": 3.38, "resistivity_times_mean_free_path_along_best_axis_1e-16_ohm_m2": 23.5, "resistivity_times_mean_free_path_along_worst_axis_1e-16_ohm_m2": 33.2}, "structure": {"cell": {"a": 4.361, "b": 4.681, "c": 15.233}, "sites": [["Ba", "2a", 0, 0, 0], ["Ba", "2a", 0, 0, 0.2558], ["Ag", "2b", 0.5, 0, 0.4366], ["Ag", "2b", 0.5, 0, 0.6285], ["Au", "2b", 0.5, 0, 0.8226]], "relaxed_in": "r²SCAN", "starting_structure": "a calculated one from the Alexandria database"}, "ground_state": {"method": "r²SCAN", "program": "dft", "energy_above_hull_meV_per_atom": 56, "magnetic_order": "none"}, "notes_on_the_results": {"notes": ["The plasma frequency is 3.38 eV along c, 3.01 along b and 2.94 along a, with a root mean square of 3.12. On their own k-mesh, these sums have 0.51 states per eV and atom at the Fermi level.", "The resistivity times λ is 23.5 × 10⁻¹⁶ Ω m² along c, 24.8 along b and 33.2 along a, with a harmonic mean of 26.6.", "The remaining notes are on the crystal's structure and ground state.", "Another structure of this formula, one from Alexandria in space group C2/m, lies 25 meV per atom below the crystal."]}, "run_times": {"this_property": ["r²SCAN single point with band energies, 2 runs (5 atoms, 280 k-points): 41 s (bands at 240 k-points) and 42 s (bands at 98 k-points) on 4 vCPUs (Intel Xeon).", "r²SCAN single point with band energies (5 atoms, 280 k-points, bands at 320 k-points): 20 s on 16 vCPUs (Intel Xeon).", "BoltzTraP2, band interpolation and Boltzmann transport, 2 runs (5 atoms, 5 bands): 6 s (98 irreducible k-points) and 6 s (240 irreducible k-points) on 4 vCPUs (Intel Xeon).", "Together these used 12 vCPU-minutes."]}}